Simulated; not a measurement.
{"formula": "NiV2O6", "space_group": "C2/c", "property": "Raman spectrum", "method": {"name": "harmonic modes at Γ, from force constants by displacements in r²SCAN+U, and Raman tensors by perturbation theory in PBEsol, with Placzek's formula for a powder's areas at 532 nm and 300 K, off resonance", "program": "The DFT code, with our own scripts for the modes, their symmetries and their areas", "known_error": "In our tests on 11 magnets with a gap, ten of them with a U, half of 62 measured Raman lines were met within 1.2%, and nine in ten within 3.8%."}, "notes": ["Strongest means of largest area. Widths aren't calculated, and a narrow line may stand taller.", "At third order the DFT code takes a magnet only in a GGA without a U, whose gap is usually far too narrow, and the response may then be several times too large. So the lines' areas, the permittivity and any longitudinal frequency are unsettled, and nothing that rests on them counts as a value.", "Only a few kinds of bond are examined in naming a mode's motion, so it may also stretch others.", "Scattering by magnons is left out.", "The remaining notes are on the crystal's structure and ground state.", "In our tests on oxides of divalent Mn or Ni, the gap in r²SCAN with a U was mostly too narrow, by up to 1.8 eV.", "r²SCAN+U can choose the wrong magnetic order, or give one to a crystal that really has none."], "caution": "Some of these results are doubtful; see the notes after them.", "values": {"lines_allowed_by_symmetry": 27, "strongest_line_cm-1": null, "strongest_line_percent_of_area": null, "strongest_line_efficiency_1e-9_per_cm_per_sr": null, "total_efficiency_1e-9_per_cm_per_sr": null, "lines": [{"frequency_cm-1": 84, "symmetry": "Bg", "area_percent_of_strongest": null, "kinetic_energy_and_motion": "O 58%, V 42%"}, {"frequency_cm-1": 92, "symmetry": "Ag", "area_percent_of_strongest": null, "kinetic_energy_and_motion": "O 59%, V 40%"}, {"frequency_cm-1": 128, "symmetry": "Ag", "area_percent_of_strongest": null, "kinetic_energy_and_motion": "O 66%, V 34%"}, {"frequency_cm-1": 145, "symmetry": "Ag", "area_percent_of_strongest": null, "kinetic_energy_and_motion": "O 49%, V 41%"}, {"frequency_cm-1": 148, "symmetry": "Bg", "area_percent_of_strongest": null, "kinetic_energy_and_motion": "Ni 57%, O 26%, V 17%"}, {"frequency_cm-1": 169, "symmetry": "Ag", "area_percent_of_strongest": null, "kinetic_energy_and_motion": "Ni 56%, O 27%, V 17%"}, {"frequency_cm-1": 180, "symmetry": "Bg", "area_percent_of_strongest": null, "kinetic_energy_and_motion": "Ni 59%, O 34%"}, {"frequency_cm-1": 197, "symmetry": "Bg", "area_percent_of_strongest": null, "kinetic_energy_and_motion": "O 53%, V 25%, Ni 22%"}, {"frequency_cm-1": 231, "symmetry": "Bg", "area_percent_of_strongest": null, "kinetic_energy_and_motion": "O 52%, V 37%"}, {"frequency_cm-1": 249, "symmetry": "Bg", "area_percent_of_strongest": null, "kinetic_energy_and_motion": "O 83%"}, {"frequency_cm-1": 270, "symmetry": "Ag", "area_percent_of_strongest": null, "kinetic_energy_and_motion": "O 85%, V 15%"}, {"frequency_cm-1": 281, "symmetry": "Ag", "area_percent_of_strongest": null, "kinetic_energy_and_motion": "O 57%, Ni 23%, V 19%"}, {"frequency_cm-1": 290, "symmetry": "Bg", "area_percent_of_strongest": null, "kinetic_energy_and_motion": "O 79%, Ni 20%"}, {"frequency_cm-1": 296, "symmetry": "Ag", "area_percent_of_strongest": null, "kinetic_energy_and_motion": "O 80%"}, {"frequency_cm-1": 312, "symmetry": "Bg", "area_percent_of_strongest": null, "kinetic_energy_and_motion": "O 65%, V 21%"}, {"frequency_cm-1": 356, "symmetry": "Bg", "area_percent_of_strongest": null, "kinetic_energy_and_motion": "O 90%"}, {"frequency_cm-1": 362, "symmetry": "Ag", "area_percent_of_strongest": null, "kinetic_energy_and_motion": "O 83%, V 15%"}, {"frequency_cm-1": 389, "symmetry": "Bg", "area_percent_of_strongest": null, "kinetic_energy_and_motion": "O 91%"}, {"frequency_cm-1": 391, "symmetry": "Ag", "area_percent_of_strongest": null, "kinetic_energy_and_motion": "O 94%"}, {"frequency_cm-1": 550, "symmetry": "Ag", "area_percent_of_strongest": null, "kinetic_energy_and_motion": "O 70%, V 30%"}, {"frequency_cm-1": 600, "symmetry": "Bg", "area_percent_of_strongest": null, "kinetic_energy_and_motion": "V 69%, O 31%"}, {"frequency_cm-1": 678, "symmetry": "Ag", "area_percent_of_strongest": null, "kinetic_energy_and_motion": "O 80%, V 20%; stretches V–O"}, {"frequency_cm-1": 814, "symmetry": "Bg", "area_percent_of_strongest": null, "kinetic_energy_and_motion": "O 71%, V 29%; stretches V–O"}, {"frequency_cm-1": 879, "symmetry": "Ag", "area_percent_of_strongest": null, "kinetic_energy_and_motion": "O 69%, V 31%; stretches V–O"}, {"frequency_cm-1": 919, "symmetry": "Bg", "area_percent_of_strongest": null, "kinetic_energy_and_motion": "O 76%, V 24%; stretches V–O"}, {"frequency_cm-1": 953, "symmetry": "Bg", "area_percent_of_strongest": null, "kinetic_energy_and_motion": "O 91%; stretches V–O"}, {"frequency_cm-1": 964, "symmetry": "Ag", "area_percent_of_strongest": null, "kinetic_energy_and_motion": "O 80%, V 20%; stretches V–O"}], "optical_modes_by_where_symmetry_allows_them": {"Raman": "13Ag + 14Bg", "infrared": "12Au + 12Bu"}, "mean_electronic_permittivity_in_PBEsol": null}, "structure": {"cell": {"a": 9.902, "b": 8.893, "c": 5.742, "beta": 110.99}, "sites": [["Ni", "4e", 0, 0.0833, 0.25], ["V", "8f", 0.2039, 0.4078, 0.2427], ["O", "8f", 0.1138, 0.0809, 0.6392], ["O", "8f", 0.1386, 0.4896, 0.9436], ["O", "8f", 0.1466, 0.2331, 0.2248]], "relaxed_in": "r²SCAN+U (U = 2.4 eV on Ni and 1 eV on V)", "starting_structure": "a calculated one from the Materials Project"}, "ground_state": {"method": "r²SCAN+U", "program": "dft", "energy_above_hull_meV_per_atom": 1, "magnetic_order": "ferromagnetic", "kind_of_order_is_decided_in_this_method": false}, "notes_on_the_results": {"notes": ["By the unsettled areas, the line of largest area, at 964 cm⁻¹ and of symmetry Ag, has an efficiency of 7425 × 10⁻⁹ per cm and steradian, and 59% of the area of all the lines. Together, they have 12546 × 10⁻⁹ per cm and steradian.", "In the vibration at 964 cm⁻¹, with the largest move of an atom taken as 0.1 Å, the first-order changes of length include −0.02 to +0.13 Å for V–O (1.64 to 1.77 Å long, and changing most at 1.64) and −0.09 to −0.03 Å for Ni–O (2.01 to 2.11 Å long, and changing most at 2.01).", "For the three strongest lines by the unsettled areas, the sites with at least 15% of the kinetic energy are: O3 (59%), O1 (21%) and V (20%) in the Ag line at 964 cm⁻¹; O3 (57%) and O2 (31%) in the Bg line at 953 cm⁻¹; O1 (41%), Ni (23%), V (19%) and O3 (15%) in the Ag line at 281 cm⁻¹. An element's sites are numbered in the structure's order.", "With a least direct gap of only 0.93 eV in PBEsol, the Raman strengths are rough, and in our test a gap of 1.2 eV gave ZnO the wrong strongest line. They grow fast as a gap narrows, so any error in the gap shows in them, and a laser of 2.33 eV that is near the real gap, or above it, gives other strengths, by resonance.", "A separate calculation of its harmonic spectrum, by frozen waves, found no imaginary mode at its own wavevectors.", "The remaining notes are on the crystal's structure and ground state.", "The magnetic order is undecided, since the lowest states are too close to rank with confidence.", "The gap depends on the order: in r²SCAN+U and on the same k-points, another state, with opposed spins and no net moment, has a gap that is 0.08 eV wider."]}, "run_times": {"this_property": ["r²SCAN+U finite-difference Γ-point phonons with their ground state (18 atoms, 60 k-points, spin-polarised): 4.7 min on 16 vCPUs (AMD EPYC).", "PBEsol single point (18 atoms, 36 k-points, spin-polarised): 28 s on 4 vCPUs (Intel Xeon).", "PBEsol single point (18 atoms, 168 k-points, spin-polarised): 9 s on 16 vCPUs (Intel Xeon).", "PBEsol DFPT Raman tensors and χ⁽²⁾ with their ground state (18 atoms, 4×4×4 k-mesh, 6×6×6 k-mesh for the field's response in a reduced basis, spin-polarised): 28 min on 16 vCPUs (AMD EPYC).", "PBEsol single point with band energies, 2 runs (18 atoms, 168 k-points, spin-polarised): 15 s (bands at 175 k-points) and 24 s (bands at 38 k-points) on 16 vCPUs.", "Together these used 8.9 vCPU-hours."]}}